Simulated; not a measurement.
{"formula": "Y3Co3Ga8", "space_group": "Immm", "property": "Bader charges", "method": {"name": "r²SCAN, with Bader's analysis of the density", "program": "our DFT code", "known_error": "In our tests on over 100 crystals, our DFT code's and VASP's mean charges of an element differed by 0.01 e in the median, and by about 0.3 e at most, in perchlorates, where our DFT code's match a calculation with all the electrons."}, "notes": ["Sites are numbered by element in the order of the structure's list, and are given only where an element's atoms differ by 0.05 e or more.", "A Bader charge is not an oxidation state: in a salt it's usually smaller, and in an alloy it also counts how the atoms share the space.", "Our own script averages the atoms' charges, and gives any maximum of the density on a bond between two like atoms of a non-metal or metalloid to those atoms.", "Electrons between the atoms, as in an electride, count as an atom's unless the density has a maximum there.", "The remaining notes are on the crystal's structure and ground state.", "r²SCAN puts the magnetic metals Cr, Fe and Co too low in energy beside many of their compounds, so one that has been made can seem unstable, most of all where that element is among its competing phases.", "r²SCAN can give a metal moments that are too large, or that the real one lacks, and can choose the wrong order."], "structure": {"cell": {"a": 4.14, "b": 9.404, "c": 12.249}, "sites": [["Y", "2a", 0, 0, 0], ["Y", "4i", 0, 0, 0.3095], ["Co", "2d", 0.5, 0, 0.5], ["Co", "4h", 0, 0.1855, 0.5], ["Ga", "8l", 0, 0.2876, 0.1258], ["Ga", "8l", 0, 0.3629, 0.3453]], "relaxed_in": "r²SCAN", "starting_structure": "a calculated one from the Alexandria database"}, "values": {"mean_charges_e": {"Y": 1.61, "Co": -0.3, "Ga": -0.49}, "charges_of_unlike_sites_e": {"Y1": 1.57, "Y2": 1.63, "Co1": -0.24, "Co2": -0.33, "Ga1": -0.42, "Ga2": -0.56}, "mean_basin_volumes_Å3": {"Y": 15.4, "Co": 14.6, "Ga": 18.6}}, "ground_state": {"method": "r²SCAN", "program": "our DFT code", "energy_above_hull_meV_per_atom": 44, "magnetic_order": "antiferromagnetic"}, "run_times": {"this_property": ["Our DFT code, r²SCAN single point with Bader charges (28 atoms, 192 k-points, spin-polarised): 1.8 min on 16 vCPUs (AMD EPYC)."]}}